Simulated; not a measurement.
{"formula": "SrGa2O4", "space_group": "P2_1/c", "property": "point defect", "of": {"defect": "Cl on O's site", "site": ["O", "4e", 0.1524, 0.2439, 0.076]}, "method": {"name": "HSE06 supercell at one k-point, with the atoms held where r²SCAN left them after a search in PBEsol, and corrected for its size", "program": "VASP 6.6.1, with our DFT code for the band gap and the permittivities, and pydefect 0.10.1 for the correction", "known_error": "Twenty donors' levels were 0.13 eV from measured ones on average, but the eight deeper than 0.1 eV were 0.3 off and the worst 1.2."}, "notes": ["Only the nearest neighbours are listed, so longer bonds may be left out.", "The remaining notes are on the crystal's structure and ground state.", "The gap in r²SCAN is typically 20 to 30% too narrow, by our tests."], "caution": "Some of these results are doubtful; see the notes after them.", "structure": {"cell": {"a": 8.387, "b": 8.99, "c": 10.687, "beta": 93.98}, "sites": [["Sr", "4e", 0.0041, 0.2119, 0.3692], ["Sr", "4e", 0.4639, 0.7374, 0.151], ["Ga", "4e", 0.1777, 0.0559, 0.1402], ["Ga", "4e", 0.2201, 0.5645, 0.3697], ["Ga", "4e", 0.2945, 0.1078, 0.6206], ["Ga", "4e", 0.3043, 0.5948, 0.8901], ["O", "4e", 0.0212, 0.0114, 0.8203], ["O", "4e", 0.1524, 0.2439, 0.076], ["O", "4e", 0.2173, 0.5647, 0.0419], ["O", "4e", 0.2261, 0.7495, 0.2926], ["O", "4e", 0.2594, 0.5859, 0.5395], ["O", "4e", 0.2829, 0.0792, 0.2983], ["O", "4e", 0.3516, 0.0585, 0.7859], ["O", "4e", 0.4903, 0.161, 0.5669]], "relaxed_in": "r²SCAN", "starting_structure": "a calculated one from the Materials Project"}, "values": {"host_band_gap_eV": 4.93, "stable_charges": [1, -1], "transition_levels": [{"charges": "+1/-1", "above_valence_band_eV": 4.3, "below_conduction_band_eV": 0.64}]}, "ground_state": {"method": "r²SCAN", "program": "our DFT code", "energy_above_hull_meV_per_atom": 0, "magnetic_order": "none"}, "notes_on_the_results": {"notes": ["Charges from +1 to −1 were calculated, in a supercell of 112 atoms whose images lie 12.3 Å apart. There, at one mean-value k-point, away from Γ, VASP relaxed twelve defect structures with PBEsol, and then, with r²SCAN, the best at each charge that the defect held. A relaxation stops, often at its first step in the second functional, once it is predicted to gain under 4 meV more in the first or 8 meV in the second, and that gain is counted. One that runs out of steps may have up to 50 meV left. The size correction (after Kumagai and Oba) uses a static permittivity of 8.4 to 11.0 by axis. Of three sites it is on the one that is lowest at a charge of +1, by 0.02 and 0.09 eV in PBEsol. Its other charges were started only there, and on another site its levels may differ. Of the eight sites that O has, only three were calculated.", "VASP then ran HSE06 on four of the defect's structures and on the perfect cell, with the atoms held. Those are the states that were stable in r²SCAN or might become so, and the hybrid hasn't tested any other charge. The valence-band top is the perfect cell's highest level, moved by r²SCAN's step from its k-point to the true top, and the gap of 4.9 eV is HSE06's by our DFT code.", "As the Fermi level rises through the gap, the defect's charge goes from +1 to −1. (+1/−1) lies 4.30 eV above the valence-band top and 0.64 eV below the conduction-band bottom. It takes more than one electron at once (negative U), and there the charge 0 lies 0.58 eV higher by a hydrogen-like estimate.", "Counting from the valence-band top, the study from r²SCAN's energies, in the same gap, has (+1/−1) at 4.16 eV.", "At a charge of +1, it has 2 Ga at 2.26 to 2.54 Å and 1 Sr at 2.85 Å, where O had 2 Ga at 1.83 Å and 1 Sr at 2.49 Å, and lies 0.3 Å off the site, and one Ga atom has moved 0.8 Å away from the defect's site. At a charge of −1, it has 3 Ga at 2.59 to 3.11 Å, 6 O at 2.82 to 3.14 Å and 3 Sr at 2.95 to 2.98 Å, where O had 2 Ga at 1.83 Å, 1 Sr at 2.49 Å and 2 O at 2.97 Å, and lies 1.9 Å off the site, and one O atom has moved 0.8 Å away from the defect's site.", "At a charge of −1 the extra electrons spread widely from each of the search's usual starting structures that settled in PBEsol, whose conduction band lies too low. So three distorted starting structures were relaxed again at a k-point where that band lies 0.52 eV higher. The lowest structure that kept those electrons localised was relaxed in r²SCAN at the usual k-point, and kept them there too.", "HSE06 often makes so wide a gap too narrow, by a few tenths of an eV or, in the widest, by over 2 eV, so levels may lie further from one edge or both than is given, and one just inside the true gap may be missed."]}, "run_times": {"this_property": ["Our DFT code, r²SCAN single point (56 atoms, 12 k-points): 14 s on 16 vCPUs (AMD EPYC).", "Our DFT code, HSE06 single point (56 atoms, 8 k-points): 3.0 min on 32 vCPUs (AMD EPYC).", "Our DFT code, r²SCAN single point with band energies (56 atoms, 30 k-points, bands at 4 k-points): 21 s on 16 vCPUs (AMD EPYC).", "Our DFT code, r²SCAN DFPT Γ-point phonons, permittivity and Born charges with their ground state (56 atoms, 12 k-points, further k-points of its own for the field's response): 7.0 min on 16 vCPUs (AMD EPYC).", "pydefect, finite-size charge corrections, 17 runs: 2 to 5 s each on 4 vCPUs, summing to 48 s.", "Its runs, timed or not, include those on the perfect crystal, and the semilocal search for the defect's structures."]}}